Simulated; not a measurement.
{"formula": "SrPdIrO6", "space_group": "P-31c", "property": "dielectric response", "method": {"name": "r²SCAN finite displacements for the vibrations and the Born charges, by forces and Berry phases, and HSE06 perturbation theory for the electronic permittivity, at 0 K, in its magnetic order", "program": "dft", "known_error": "In our tests of this method on magnetic insulators in which HSE06 gave a value, most of them with a U, the electronic permittivity was typically 5% from the measured one (12 crystals, whose mean errors reached 10%), and the static one typically 7% (15, many measured at room temperature, whose mean errors reached 21%), but no tested crystal had a moment on a 4d or 5d metal."}, "notes": ["Perturbation theory here doesn't take r²SCAN with spin, so the electronic permittivity is HSE06's, on the same structure.", "The indices and the reflectance, at normal incidence, hold well below the gap and above the vibrations, and the polarisability is by Clausius and Mossotti's relation. A single permittivity is a mean over directions, and the single index and the reflectance follow from the mean electronic permittivity. The principal indices are listed lowest first, and the birefringence is their spread.", "Tensors have x along a and y in the plane of a and b, and a Born tensor is that of the atom at its site's listed position, with a row for each direction of the field.", "The listed frequencies are harmonic, at Γ and transverse, with each degenerate set given once. Stability away from Γ wasn't calculated.", "The values leave out spin–orbit coupling.", "The remaining notes are on the crystal's structure and ground state.", "The magnetic orders were compared without spin–orbit coupling, which is strong on Ir, and can change which is lowest.", "r²SCAN can choose the wrong magnetic order, or give one to a crystal that really has none."], "caution": "Some of these results are doubtful; see the notes after them.", "structure": {"cell": {"a": 5.199, "c": 10.728}, "sites": [["Sr", "2b", 0, 0, 0], ["Pd", "2c", "1/3", "2/3", 0.25], ["Ir", "2d", "2/3", "1/3", 0.25], ["O", "12i", 0.0093, 0.3746, 0.6504]], "relaxed_in": "r²SCAN", "starting_structure": "a calculated one from the Alexandria database"}, "values": {"static_permittivity": 13.7, "electronic_permittivity": 6.76, "ionic_permittivity": 6.93, "refractive_index": 2.6, "principal_refractive_indices": [1.926, 2.878, 2.878], "birefringence": 0.952, "reflectance_below_the_gap": 0.198, "electronic_polarisability_Å3_per_formula_unit": 19.7, "static_permittivity_tensor": [[15.7, 0, 0], [0, 15.7, 0], [0, 0, 9.64]], "electronic_permittivity_tensor": [[8.28, 0, 0], [0, 8.28, 0], [0, 0, 3.71]], "born_charges_e": [{"site": "Sr", "mean": 3.0, "tensor": [[2.52, -0.36, 0], [0.36, 2.52, 0], [0, 0, 3.96]]}, {"site": "Pd", "mean": 3.67, "tensor": [[4.96, 0, 0], [0, 4.96, 0], [0, 0, 1.09]]}, {"site": "Ir", "mean": 5.68, "tensor": [[6.98, 0, 0], [0, 6.98, 0], [0, 0, 3.09]]}, {"site": "O", "mean": -2.06, "tensor": [[-3.11, -1.55, -0.56], [-0.36, -1.7, -0.93], [0.04, -0.63, -1.36]]}], "infrared_active_frequencies_cm-1": [109, 123, 126, 182, 223, 242, 283, 309, 504, 518, 536, 574, 583, 600], "permittivity_that_each_adds": [0.06, 1.34, 1.56, 0.0, 0.0, 0.09, 0.1, 0.12, 2.69, 0.0, 0.09, 0.01, 0.32, 0.53], "other_optical_frequencies_cm-1": [57, 84, 180, 183, 234, 243, 285, 316, 321, 329, 508, 516, 537, 570, 570, 582, 612, 655, 689, 699], "highest_polar_longitudinal_frequency_cm-1": 678}, "ground_state": {"method": "r²SCAN", "program": "dft", "energy_above_hull_meV_per_atom": 0, "magnetic_order": "antiferromagnetic"}, "notes_on_the_results": {"notes": ["Of the 6.93 that the ions add to the mean permittivity, 2.69 comes from the vibration at 504 cm⁻¹ (kinetic energy 82% O and 15% Pd), 1.56 from that at 126 cm⁻¹ (62% Sr and 31% O) and 1.34 from that at 123 cm⁻¹ (81% Sr). The polar vibrations' mean frequency, weighted by what each adds and taken over inverse squares, is 184 cm⁻¹.", "The lowest optical vibration's kinetic energy is 50% Ir, 27% Pd and 24% O, and the highest one's 100% O.", "Where the gap without exact exchange is narrow or closed, as it is here, HSE06's electronic permittivity can be far off.", "The structure's symmetry forbids piezoelectricity.", "For comparison, the crystal was relaxed again and calculated wholly in PBEsol, with a U of 2.5 eV on Ir. Its volume there is 1.3% smaller. Its gap on the k-mesh is then 0.47 eV. That gives a mean electronic permittivity of 9.90 and a static one of 16.2, with the lowest vibration at 57 cm⁻¹. That relaxation, and any run in PBEsol with phonons or Berry phases, count in this record's times, but not in its values.", "The remaining notes are on the crystal's structure and ground state.", "Without a U, the gap in r²SCAN of a compound with moments on an open d shell can be several times too narrow."]}, "run_times": {"this_property": ["r²SCAN finite-difference Γ-point phonons with their ground state (18 atoms, 108 k-points, spin-polarised): 4.2 min on 16 vCPUs (AMD EPYC).", "r²SCAN single point with Berry-phase polarisation, 10 runs (18 atoms, 196 k-points, spin-polarised): 14 to 42 s each on 16 vCPUs (AMD EPYC), summing to 5.7 min.", "HSE06 single point (18 atoms, 48 k-points, spin-polarised): 60 s on 16 vCPUs (AMD EPYC).", "HSE06 DFPT permittivity and Born charges with their ground state (18 atoms, 48 k-points, further k-points of its own for the field's response, spin-polarised): 6.0 min on 32 vCPUs (AMD EPYC).", "PBEsol+U single point, 14 runs (18 atoms, spin-polarised): from 9 s (32 k-points, light settings) to 39 s (256 k-points) on 4 vCPUs (AMD EPYC), summing to 5.5 min.", "PBEsol+U search for the lowest filling of the orbitals, 2 runs (18 atoms, 12 k-points, spin-polarised, light settings): 7 to 9 s each on 4 vCPUs (AMD EPYC).", "PBEsol+U relaxation (18 atoms, 75 k-points, spin-polarised, 5 steps): 15 s on 16 vCPUs (AMD EPYC).", "PBEsol+U single point with band energies, 3 runs (18 atoms, 196 k-points, spin-polarised): from 18 s (bands at 37 k-points) to 29 s (bands at 87 k-points) on 16 vCPUs (AMD EPYC), summing to 66 s.", "PBEsol+U DFPT Γ-point phonons, permittivity and Born charges with their ground state (18 atoms, 196 k-points, further k-points of its own for the field's response, spin-polarised): 3.8 min on 16 vCPUs (AMD EPYC).", "Together these used 7.9 vCPU-hours."]}}